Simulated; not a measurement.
{"material": "amorphous InGaZnO₄", "defect": "Ru in place of In", "method": "These results are calculated by density functional theory, in the hybrid HSE06 unless a key names another functional. The film is modelled by 6 periodic cells, with no surface, which were chosen from 8 for a low energy and a wide gap. First the learned potential PET-MAD-S 1.6 quenched them from the melt at about 60 K/ps, with springs to keep hot anions from pairing. r²SCAN then aged each by keeping whichever of over 100 local disturbances lowered it, and r²SCAN+rVV10 relaxed it to zero stress. Plain r²SCAN then relaxed its atoms once more. Each site is a random In atom of a cell. The film only relaxes about the defect, and isn't melted or annealed with it, so an impurity that was there during growth may be bonded otherwise. Our plane-wave PAW DFT code relaxed each charge at fixed volume and spin, first in r²SCAN (500 eV) from distorted starts and from the neighbouring charges' structures, and then in HSE06 (450 eV) from the best of those, at the k-point (¼, ¼, ¼), with Γ too for the band edges. Spin–orbit coupling and zero-point motion are left out. Charged cells have Kumagai and Oba's correction, and vertical levels that of Gake et al., both in our own code, with the film's dielectric constants from perturbation theory in r²SCAN, at Γ in one to three of its cells.", "known_error": "In our tests, mostly on vacancies, H and main-group guests in oxides and nitrides, a site's thermodynamic level in HSE06 moved by 0.05 eV in VASP at the same structures (root mean square), by 0.2 in a cell four times as large, and by 0.2 with 60% more starts, which moved a mean of six sites by 0.1. Most hardly moved, and a few by 1 eV or more. Those starts moved HSE06's vertical levels by 0.4 eV, and formation energies in both HSE06 and r²SCAN by 0.2, apart from two sites in Si₃N₄. Where we compared them, HSE06's gaps of such cells lay from about 1.5 eV under measured ones (SiO₂ and AlN) to about 1 over (Nb₂O₅), so whether a level near an edge is in a real film's gap isn't settled.", "check_against_measurements": "In HSE06, eleven vertical levels in amorphous oxides were 0.9 eV from measured absorption, photoemission and detrapping energies (root mean square), which misses our bar of 0.6, though an absorption also has the attraction that these leave out. The error in a change was 1.2 eV, against 2.1 for predicting none. HSE06's thermodynamic levels in two silicate glasses failed against redox potentials in melts: under 80% of pairs were in order, and changes were worse than predicting none. A melt compensates each charge and these cells don't, and the errors follow the defect's charge, by about 1 eV for each unit.", "definitions": "A level is the Fermi level at which two relaxed charges are equal in energy, whatever barrier lies between them. A vertical level keeps the atoms of its first charge, and has no attraction between electron and hole. Each method's edges are its own highest filled and lowest empty levels of the same cell with nothing added. They can be tail states, and they and the film's own traps can lie on the miscoordinated atoms that a fast quench leaves. U is the level at which a charge gains an electron less that at which it loses one. It is given only at sites where every carrier is on or beside the defect, and the spin on the Ru changes in both steps with no bond between anions made or broken, so its mean needn't be the difference of the mean levels. A carrier counts as spread if under about half of it lies in a sphere of 15 atoms' volume. So small a cell can't hold a shallow, hydrogen-like state. A state with no unpaired electron is spin-restricted. Each method has its own state of each charge, which is the lowest that it found, except that one with a spread carrier has to be 0.7 eV lower to count, and one with a carrier trapped elsewhere 0.5 eV. Charges that weren't tried can be lower, as the film itself can trap further carriers. A bond is any contact within 0.45 Å of the covalent radii's sum that no third atom bridges at over 80°. Formation energies have the Fermi level at the method's own valence edge, and exchange atoms with hcp Ru and tetragonal In. They leave out what the glass itself gained, where undoing the defect shows a gain. If the Ru held all the change, its formal valence would be the charge plus 3. An atom's spin or share is that in its Voronoi cell.", "charges_tried": ["+3", "+2", "+1", "0", "−1"], "site": "2 of 6", "place_angstrom": [3.79, 6.86, 1.08], "bonds_of_the_In_that_was_there_in_r2scan": "O at 2.11, O at 2.14, O at 2.17, O at 2.23, O at 2.26 Å", "the_host_cells_atoms_by_number_of_bonds_in_r2scan": {"Ga": {"4": 6, "5": 8, "6": 1}, "In": {"5": 10, "6": 5}, "O": {"3": 24, "4": 36}, "Zn": {"4": 9, "5": 6}}, "structure_before_relaxing_made_from_the_r2scan_host": {"lattice_angstrom": [[10.762, 0.066, 0.097], [0.063, 10.805, 0.177], [0.095, 0.18, 10.939]], "positions_angstrom": {"Ga1": [2.59, 1.94, 9.95], "Ga2": [9.46, 5.18, 1.3], "Ga3": [8.39, 5.13, 3.94], "Ga4": [1.26, 4.55, 8.1], "Ga5": [6.29, 9.72, 11.12], "Ga6": [4.01, 0.73, 1.12], "Ga7": [6.74, 2.55, 2.58], "Ga8": [10.68, 6.8, 5.81], "Ga9": [8.2, 8.57, 4.91], "Ga10": [0.87, 7.82, 10.65], "Ga11": [3.27, 10.95, 4.59], "Ga12": [10.82, 9.31, 8.26], "Ga13": [5.03, 8.96, 6.16], "Ga14": [10.84, 10.17, 5.41], "Ga15": [7.65, 3.0, 7.92], "In16": [9.28, 6.02, 9.02], "In17": [0.11, 2.49, 3.29], "In18": [4.53, 4.32, 8.61], "In19": [1.58, 4.73, 0.12], "In20": [5.02, 1.25, 7.4], "In21": [2.47, 7.81, 7.76], "In22": [6.45, 4.66, 0.59], "In23": [7.12, 6.26, 6.6], "In24": [5.58, 7.35, 9.18], "In25": [9.94, 1.98, 0.24], "In26": [10.5, 1.49, 8.12], "In27": [7.66, 9.73, 8.04], "In28": [9.11, 10.71, 2.88], "In29": [1.54, -0.77, 1.87], "O30": [0.79, 1.58, 9.8], "O31": [6.65, 2.2, 6.33], "O32": [8.01, 4.81, 7.81], "O33": [10.56, 5.55, 7.14], "O34": [3.7, 5.92, 4.23], "O35": [1.93, 3.27, 3.97], "O36": [2.5, 5.78, 7.56], "O37": [8.74, 2.41, 9.47], "O38": [5.19, 3.3, 3.35], "O39": [0.21, 6.23, 1.0], "O40": [3.24, 0.99, 2.78], "O41": [0.17, 4.73, 9.59], "O42": [0.91, 6.65, 4.17], "O43": [9.47, 10.35, 9.03], "O44": [1.7, 10.01, 4.28], "O45": [2.45, 6.85, 10.43], "O46": [6.78, 5.02, 4.88], "O47": [5.78, 6.3, 1.88], "O48": [5.98, 2.78, 8.81], "O49": [10.55, 3.63, 1.44], "O50": [3.52, 1.16, 5.84], "O51": [9.92, 0.97, 4.46], "O52": [4.34, 8.73, 8.19], "O53": [4.11, 3.74, 6.53], "O54": [4.89, 8.53, 10.82], "O55": [5.25, 6.01, 7.52], "O56": [10.02, 9.07, 4.0], "O57": [6.51, 7.97, 5.59], "O58": [0.98, 3.03, 7.03], "O59": [4.65, 9.75, 4.46], "O60": [8.87, 6.41, 2.65], "O61": [7.66, 8.47, 0.38], "O62": [3.41, 2.37, 0.53], "O63": [7.3, 1.08, 3.52], "O64": [8.87, 6.82, 5.34], "O65": [8.54, 0.46, 0.73], "O66": [9.07, 2.29, 6.86], "O67": [7.85, 4.05, 2.41], "O68": [2.81, 10.54, 0.41], "O69": [7.53, 7.61, 8.38], "O70": [5.66, 10.69, 1.51], "O71": [9.84, 4.11, 4.41], "O72": [6.04, 10.35, 6.89], "O73": [6.3, 2.59, 0.79], "O74": [10.92, 0.94, 1.97], "O75": [0.5, 8.24, 6.59], "O76": [1.64, 9.1, 9.21], "O77": [10.29, 7.79, 9.43], "O78": [2.63, 3.78, 9.35], "O79": [3.59, 0.92, 8.82], "O80": [8.37, 5.52, 10.86], "O81": [0.57, 10.71, 7.01], "O82": [2.87, 4.91, 1.76], "O83": [3.44, 7.96, 5.93], "O84": [5.09, 5.59, 10.27], "O85": [6.61, 10.75, 9.64], "O86": [8.71, 9.92, 6.14], "O87": [10.83, 8.96, 1.07], "O88": [7.55, 9.1, 3.23], "O89": [2.63, 8.15, 2.28], "Zn90": [9.31, 9.74, 10.92], "Zn91": [3.38, 3.04, 2.48], "Zn92": [2.5, 2.79, 5.85], "Zn93": [7.36, 7.53, 2.01], "Zn94": [2.01, 5.19, 3.55], "Zn95": [7.1, 1.61, 10.35], "Zn96": [2.75, 7.88, 4.16], "Zn97": [6.07, 10.35, 3.41], "Zn98": [5.56, 3.35, 5.28], "Zn99": [5.35, 5.39, 3.52], "Zn100": [10.04, 3.86, 6.28], "Zn101": [10.63, 7.55, 2.73], "Zn102": [8.13, 1.13, 5.47], "Zn103": [3.49, 9.87, 9.66], "Zn104": [3.84, 5.79, 6.11], "Ru105": [3.79, 6.86, 1.08]}}, "gap_in_hse06_ev": 2.61, "gap_in_r2scan_ev": 1.39, "levels": [{"charges": "+3/+2", "above_valence_edge_in_hse06_ev": 0.09, "below_conduction_edge_in_hse06_ev": 2.52, "above_valence_edge_in_r2scan_ev": -0.45}, {"charges": "+2/+1", "above_valence_edge_in_hse06_ev": 1.51, "below_conduction_edge_in_hse06_ev": 1.11, "above_valence_edge_in_r2scan_ev": 0.97}, {"charges": "+1/0", "above_valence_edge_in_hse06_ev": 2.5, "below_conduction_edge_in_hse06_ev": 0.12, "above_valence_edge_in_r2scan_ev": 1.74}, {"charges": "0/−1", "above_valence_edge_in_hse06_ev": 3.37, "below_conduction_edge_in_hse06_ev": -0.75, "above_valence_edge_in_r2scan_ev": 2.44, "notes_on_hse06": ["Here it lies above the conduction edge, so charge −1 is at best metastable."]}], "vertical_levels": [{"from_charge": "+3", "to_charge": "+2", "above_valence_edge_in_hse06_ev": 1.18, "below_conduction_edge_in_hse06_ev": 1.43}, {"from_charge": "+2", "to_charge": "+3", "above_valence_edge_in_hse06_ev": -0.76, "below_conduction_edge_in_hse06_ev": 3.37, "notes_on_hse06": ["Here it lies within the valence band."]}, {"from_charge": "+2", "to_charge": "+1", "above_valence_edge_in_hse06_ev": 2.33, "below_conduction_edge_in_hse06_ev": 0.29}, {"from_charge": "+1", "to_charge": "+2", "above_valence_edge_in_hse06_ev": 0.59, "below_conduction_edge_in_hse06_ev": 2.03}, {"from_charge": "0", "to_charge": "+1", "above_valence_edge_in_hse06_ev": 1.32, "below_conduction_edge_in_hse06_ev": 1.29}, {"from_charge": "−1", "to_charge": "0", "above_valence_edge_in_hse06_ev": 2.44, "below_conduction_edge_in_hse06_ev": 0.17}], "u_by_charge_in_hse06_ev": {"+2": 1.42, "+1": 0.99, "0": 0.87}, "states_in_hse06": [{"charge": "+3", "unpaired_electrons": 2, "carriers": "on or beside the defect", "lowest_of_the_charges_tried_at_fermi_levels": "below 0.09 eV", "formation_energy_in_r2scan_ev": 1.09, "correction_included_in_hse06_ev": 1.08, "bonds_of_the_added_Ru": "O at 1.73, O at 1.85, O at 1.86, O at 1.95, O at 2.01, O at 2.29 Å", "atoms_with_most_spin": [{"atom": "Ru105", "spin": 1.29}, {"atom": "O89", "spin": 0.27, "from_the_added_atom_angstrom": 1.7, "bonds": "Ru at 1.73, Zn at 2.19 Å"}, {"atom": "O45", "spin": 0.11, "from_the_added_atom_angstrom": 1.8, "bonds": "Ru at 1.85, Ga at 2.07, In at 2.35 Å"}], "other_minima": [{"uncorrected_energy_over_this_in_hse06_ev": 0.18, "unpaired_electrons": 0}, {"uncorrected_energy_over_this_in_hse06_ev": 0.2, "unpaired_electrons": 4, "carriers": "some trapped elsewhere in the film"}], "unpaired_electrons_tried_in_either_method": [0, 2, 4], "starts": {"HSE06": 3, "r²SCAN": 20}, "largest_force_ev_per_angstrom": 0.009, "relaxed_positions_of_atoms_that_moved_over_0.15_angstrom": {"Ga2": [9.58, 5.28, 1.05], "Ga3": [8.24, 4.84, 3.63], "Ga5": [6.25, 9.52, 11.19], "Ga6": [4.2, 0.97, 1.03], "Ga7": [6.51, 2.41, 2.6], "Ga15": [7.58, 3.04, 8.07], "In18": [4.36, 4.41, 8.59], "In19": [1.67, 4.5, 0.19], "In20": [4.81, 1.33, 7.17], "In22": [6.66, 4.01, -0.07], "In24": [5.7, 7.24, 9.16], "In26": [10.72, 1.41, 7.93], "In29": [1.57, -0.42, 1.73], "O31": [6.62, 2.26, 6.49], "O32": [8.17, 4.77, 7.66], "O35": [1.83, 3.36, 3.88], "O36": [2.64, 5.73, 7.68], "O37": [8.31, 2.74, 9.99], "O38": [5.06, 3.24, 3.45], "O39": [0.37, 6.25, 1.0], "O41": [0.23, 4.91, 9.62], "O44": [1.76, 9.85, 4.07], "O45": [2.73, 6.76, 10.61], "O46": [6.74, 5.05, 4.71], "O47": [5.55, 6.38, 1.85], "O48": [5.99, 3.2, 9.06], "O50": [3.29, 1.14, 5.72], "O54": [4.89, 8.29, 10.87], "O60": [8.87, 6.23, 2.56], "O62": [2.98, 2.5, 0.64], "O65": [8.61, 0.3, 0.71], "O66": [9.01, 2.21, 7.16], "O67": [7.63, 3.8, 2.16], "O68": [2.94, 10.71, 0.31], "O70": [5.53, 10.44, 1.54], "O71": [9.58, 3.96, 4.47], "O73": [5.82, 2.17, 0.87], "O74": [10.81, 1.05, 1.99], "O75": [0.6, 8.11, 6.76], "O76": [1.71, 8.99, 9.3], "O77": [10.25, 7.89, 9.63], "O81": [0.69, 10.57, 6.92], "O82": [3.03, 5.08, 1.74], "O85": [6.57, 10.57, 9.71], "O87": [11.1, 8.96, 1.22], "O89": [3.18, 7.79, 2.08], "Zn90": [9.3, 9.57, 10.81], "Zn91": [3.28, 2.97, 2.58], "Zn95": [7.15, 1.26, 10.57], "Zn97": [6.06, 10.18, 3.38], "Zn98": [5.63, 3.46, 5.35], "Zn99": [5.2, 5.27, 3.4], "Zn100": [9.78, 3.92, 6.4], "Ru105": [3.94, 6.7, 0.97]}}, {"charge": "+2", "unpaired_electrons": 3, "carriers": "on or beside the defect", "lowest_of_the_charges_tried_at_fermi_levels": "above 0.09 eV and below 1.51 eV", "formation_energy_in_r2scan_ev": 0.63, "correction_included_in_hse06_ev": 0.46, "bonds_of_the_added_Ru": "O at 1.80, O at 1.95, O at 1.96, O at 1.98, O at 2.06, O at 2.14 Å", "atoms_with_most_spin": [{"atom": "Ru105", "spin": 2.0}, {"atom": "O89", "spin": 0.48, "from_the_added_atom_angstrom": 1.8, "bonds": "Ru at 1.80, Zn at 2.00 Å"}, {"atom": "O45", "spin": 0.11, "from_the_added_atom_angstrom": 1.9, "bonds": "Ga at 1.90, Ru at 1.95, In at 2.24 Å"}, {"atom": "O47", "spin": 0.1, "from_the_added_atom_angstrom": 2.0, "bonds": "Zn at 1.90, Ru at 1.98, Zn at 2.01 Å"}], "other_minima": [{"uncorrected_energy_over_this_in_hse06_ev": 0.45, "unpaired_electrons": 1}], "unpaired_electrons_tried_in_either_method": [1, 3], "starts": {"HSE06": 3, "r²SCAN": 18}, "largest_force_ev_per_angstrom": 0.021, "relaxed_positions_of_atoms_that_moved_over_0.15_angstrom": {"Ga13": [5.1, 8.93, 5.96], "In18": [4.37, 4.42, 8.55], "In20": [4.82, 1.12, 7.27], "In22": [6.41, 4.26, -0.03], "In29": [1.46, -0.58, 1.85], "O31": [6.52, 2.17, 6.63], "O32": [8.21, 4.8, 7.7], "O33": [10.67, 5.66, 7.14], "O36": [2.6, 5.82, 7.68], "O44": [1.76, 9.84, 4.15], "O45": [2.5, 6.9, 10.66], "O47": [5.63, 6.29, 1.87], "O48": [6.09, 3.37, 9.12], "O50": [3.33, 1.11, 5.79], "O52": [4.22, 8.73, 8.37], "O54": [4.92, 8.31, 10.95], "O67": [8.08, 3.94, 2.5], "O68": [2.85, 10.39, 0.49], "O71": [9.92, 4.21, 4.53], "O72": [5.92, 10.25, 6.91], "O73": [6.35, 2.46, 0.89], "O77": [10.2, 7.86, 9.53], "O82": [2.97, 4.99, 1.68], "O84": [4.94, 5.69, 10.34], "O89": [3.15, 7.76, 2.15], "Zn95": [7.23, 1.38, 10.53], "Zn100": [9.91, 3.97, 6.43], "Zn103": [3.34, 9.91, 9.65], "Ru105": [3.92, 6.67, 0.95]}}, {"charge": "+1", "unpaired_electrons": 2, "carriers": "on or beside the defect", "lowest_of_the_charges_tried_at_fermi_levels": "above 1.51 eV and below 2.50 eV", "formation_energy_in_r2scan_ev": 1.61, "correction_included_in_hse06_ev": 0.12, "bonds_of_the_added_Ru": "O at 1.82, O at 2.01, O at 2.08, O at 2.09, O at 2.10, O at 2.12 Å", "atoms_with_most_spin": [{"atom": "Ru105", "spin": 1.45}, {"atom": "O89", "spin": 0.37, "from_the_added_atom_angstrom": 1.8, "bonds": "Ru at 1.82, Zn at 1.95 Å"}], "other_minima": [{"uncorrected_energy_over_this_in_hse06_ev": 1.04, "unpaired_electrons": 4}], "unpaired_electrons_tried_in_either_method": [0, 2, 4], "starts": {"HSE06": 2, "r²SCAN": 18}, "largest_force_ev_per_angstrom": 0.034, "relaxed_positions_of_atoms_that_moved_over_0.15_angstrom": {"Ga15": [7.64, 3.07, 8.08], "In18": [4.39, 4.4, 8.58], "In20": [4.81, 1.18, 7.25], "In22": [6.36, 4.38, 0.11], "In29": [1.47, -0.63, 1.84], "O31": [6.52, 2.25, 6.65], "O32": [8.24, 4.82, 7.69], "O33": [10.7, 5.66, 7.13], "O36": [2.62, 5.79, 7.67], "O44": [1.73, 9.87, 4.15], "O47": [5.75, 6.18, 1.78], "O48": [6.14, 3.43, 9.19], "O50": [3.29, 1.09, 5.81], "O67": [8.07, 3.92, 2.52], "O71": [9.91, 4.2, 4.53], "O73": [6.35, 2.49, 0.9], "O84": [4.9, 5.72, 10.32], "O89": [3.1, 7.79, 2.12], "Zn95": [7.22, 1.44, 10.53], "Zn96": [2.89, 7.76, 4.05], "Zn100": [9.91, 3.97, 6.43], "Ru105": [3.89, 6.67, 0.92]}}, {"charge": "0", "unpaired_electrons": 1, "carriers": "on or beside the defect", "lowest_of_the_charges_tried_at_fermi_levels": "above 2.50 eV", "formation_energy_in_r2scan_ev": 3.35, "bonds_of_the_added_Ru": "O at 1.99, O at 2.04, O at 2.11, O at 2.18, O at 2.19, O at 2.22 Å", "atoms_with_most_spin": [{"atom": "Ru105", "spin": 0.84}], "other_minima": [{"uncorrected_energy_over_this_in_hse06_ev": 0.49, "unpaired_electrons": 3}, {"uncorrected_energy_over_this_in_hse06_ev": 0.64, "unpaired_electrons": 1, "carriers": "some spread over the cell"}, {"uncorrected_energy_over_this_in_hse06_ev": 0.67, "unpaired_electrons": 3, "carriers": "some away from the defect"}, {"uncorrected_energy_over_this_in_hse06_ev": 0.84, "unpaired_electrons": 5}], "unpaired_electrons_tried_in_either_method": [1, 3, 5], "starts": {"HSE06": 5, "r²SCAN": 17}, "largest_force_ev_per_angstrom": 0.009, "relaxed_positions_of_atoms_that_moved_over_0.15_angstrom": {"O40": [3.37, 1.06, 2.82], "O84": [5.01, 5.68, 10.36], "O89": [2.81, 8.0, 2.16], "Zn96": [2.93, 7.76, 4.04], "Ru105": [3.84, 6.75, 0.92]}}, {"charge": "−1", "unpaired_electrons": 0, "carriers": "on or beside the defect", "formation_energy_in_r2scan_ev": 5.78, "correction_included_in_hse06_ev": 0.13, "bonds_of_the_added_Ru": "O at 2.08, O at 2.15, O at 2.23, O at 2.24, O at 2.27, O at 2.28 Å", "other_minima": [{"uncorrected_energy_over_this_in_hse06_ev": 0.06, "unpaired_electrons": 2, "carriers": "some away from the defect"}, {"uncorrected_energy_over_this_in_hse06_ev": 0.62, "unpaired_electrons": 4, "carriers": "some away from the defect"}], "unpaired_electrons_tried_in_either_method": [0, 2, 4], "starts": {"HSE06": 3, "r²SCAN": 12}, "largest_force_ev_per_angstrom": 0.013, "relaxed_positions_of_atoms_that_moved_over_0.15_angstrom": {"O40": [3.47, 1.1, 2.84], "Zn96": [2.98, 7.78, 4.02], "Ru105": [3.86, 6.7, 0.87]}}]}